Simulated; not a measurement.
{"formula": "La5Ga3", "space_group": "P4/ncc", "property": "electric field gradients and quadrupole couplings", "method": {"name": "r²SCAN", "program": "dft", "known_error": "These runs use the DFT code's usual PAW data, as the ground state did."}, "notes": ["The gradients are for atoms at rest. Vzz is the tensor's principal value of largest size. A coupling is the size of eQVzz/h, for the isotope's tabulated quadrupole moment Q (Stone, IAEA, INDC(NDS)-0833, 2021). A site's number counts its element's sites in the structure's order.", "The gradients are those of the magnetic state, whose order, uneven filling of the orbitals or slight distortion can give a site a gradient or an asymmetry that the structure's symmetry forbids. Where it makes a site's atoms differ, the largest is given. An NQR line leaves out the hyperfine field of that order, which would split it."], "caution": "Some of these results are doubtful; see the notes after them.", "structure": {"origin_choice": 2, "cell": {"a": 8.071, "c": 14.77}, "sites": [["La", "4c", 0.25, 0.25, 0.2132], ["La", "16g", 0.0631, 0.5884, 0.103], ["Ga", "4c", 0.25, 0.25, 0.0028], ["Ga", "8f", 0.1338, 0.8662, 0.25]], "relaxed_in": "r²SCAN", "starting_structure": "a measured one from the Crystallography Open Database"}, "values": {"sites": {"La1": {"Vzz_1e21_V_per_m2": 3.55, "asymmetry": 0.0, "isotope": "139La", "quadrupole_coupling_size_MHz": 17.7, "highest_NQR_line_MHz": 3.79}, "La2": {"Vzz_1e21_V_per_m2": 6.08, "asymmetry": 0.74, "isotope": "139La", "quadrupole_coupling_size_MHz": 30.3, "highest_NQR_line_MHz": 6.1}, "Ga1": {"Vzz_1e21_V_per_m2": -0.58, "asymmetry": 0.0, "Vzz_axis": "along c (towards a neighbouring La)", "isotope": "69Ga", "quadrupole_coupling_size_MHz": 2.39, "highest_NQR_line_MHz": 1.2}, "Ga2": {"Vzz_1e21_V_per_m2": 2.32, "asymmetry": 0.68, "Vzz_axis": "at right angles to c (towards a neighbouring Ga)", "isotope": "69Ga", "quadrupole_coupling_size_MHz": 9.59, "highest_NQR_line_MHz": 5.15}}}, "ground_state": {"method": "r²SCAN", "program": "dft", "energy_above_hull_meV_per_atom": 0, "magnetic_order": "ferromagnetic", "kind_of_order_is_decided_in_this_method": false}, "notes_on_the_results": {"notes": ["By Löwdin's projections in the DFT code, Ga1's p orbital along the axis of Vzz holds 0.84 electrons, and the two across it 0.83 each on average; Ga2's p orbital along the axis of Vzz holds 0.73 electrons, and the two across it 0.83 each on average. These counts move charge from anions to cations, so they compare only between sites with like neighbours, and to about 0.03 electron. In our tests an imbalance of under 0.2 electron followed the gradient poorly.", "At La1 and La2, a coarser mesh of k-points may change the gradient by up to a quarter, or by 0.04 × 10²¹ V/m² where it is small.", "The remaining notes are on the crystal's structure and ground state.", "Learned potentials relaxed some other structures of this formula and put them higher, and DFT didn't calculate them, so one may still be lower.", "The magnetic order is undecided, since a rougher run with opposed spins, which are slight within the atomic spheres, ended near or below parallel spins and wasn't followed up. DFT often gives a metal weak moments that the real one lacks, so this one's may not be real."]}, "run_times": {"this_property": ["r²SCAN single point with electric field gradients (32 atoms, 100 k-points, spin-polarised): 5.0 min on 16 vCPUs (Intel Xeon).", "r²SCAN single point with electric field gradients on a coarser k-mesh as a check (32 atoms, 75 k-points, spin-polarised): 1.8 min on 16 vCPUs (Intel Xeon).", "r²SCAN single point, 2 runs (32 atoms, 100 k-points, spin-polarised): 2.5 to 3.9 min each on 16 vCPUs (AMD EPYC).", "Together these used 3.5 vCPU-hours."]}}